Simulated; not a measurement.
{"material": "amorphous SiO₂/largely crystalline HfO₂ with an oxide layer of 75% Sn and 25% Ge", "family": "dipole layers between amorphous silica and largely crystalline hafnia", "design": {"dopant": "Sn", "codopant": "Ge", "share": 25}, "added_cations_1e14_per_cm2": {"Ge": 1.81, "Sn": 5.44}, "method": "Learned potentials made this structure. NEP89 quenched the two films, and PET-MAD relaxed them, and then, with every mass set to 25 u, melted the middle of the stack at 5000 K, held it at 3200 K for 4.5 ps, cooled it to 1400 K in 9 ps and then to 100 K, and relaxed it. r²SCAN at 500 eV (PAW, Γ point, dipole correction) then relaxed it for up to 12 steps, towards 0.12 eV/Å. Atoms tagged 0 stayed where the potentials put them, and those tagged 2 moved as one body. The undoped stacks' and crystalline oxides' values were calculated beforehand in the DFT code, with the same PAW files. A threshold shift is the vacuum step of a blank, which is the same stack with a layer of HfO₂, less this stack's.", "check_against_measurements": "This method missed its check: for six elements, differences between mean shifts were 0.32 V off, where 0.25 was allowed and predicting no change gives 0.44. That supports a large change's direction, and not its size. The other quantities are unchecked. No measured shift was compared for Ge. No measured shift was compared for Sn.", "limits": "There is no silicon channel, gate metal or fixed charge, and the layer was put at the interface by hand. The potentials have no explicit long-range electrostatics. PET-MAD's energies favour large dipoles more than r²SCAN's do, so it probably exaggerates differences between layers. The slab's free faces can set its gap. The melt's height is fixed by an assumed volume for each oxide, which the added thickness mostly repeats.", "note": "This is one small glass. Its step scatters from glass to glass by 0.6 to 1.2 V, depending on the layer, so only the mean of many is a prediction. A state's shares are as the DFT code divides it among the atoms, and another division would give other shares.", "zero_of_the_shifts": "The blank only adds HfO₂ to HfO₂, which should shift nothing, yet its vacuum step lies 0.26 ± 0.05 V from that of the stack with no layer, for an unknown cause. So the zero of these shifts is unsure by about that much, and those from the blank were mostly more negative than the measured ones.", "threshold_shift_of_all_cells_V": {"mean": 0.03, "standard_error": 0.074, "cells": 123, "mean_from_the_stack_with_no_layer": 0.295}, "r2SCAN": {"vacuum_step_hafnia_less_silica_eV": -1.825, "slab_gap_eV": 2.694, "highest_filled_state_shares": {"Si": 0.0, "O": 0.96, "Hf": 0.03, "Sn": 0.01, "Ge": 0.0}, "lowest_empty_state_shares": {"Si": 0.02, "O": 0.57, "Hf": 0.05, "Sn": 0.35, "Ge": 0.01}, "threshold_shift_V": -0.15, "largest_force_left_eV_per_angstrom": 0.097, "dopants": {"Ge": {"effective_coordination_number": 3.97, "oxygen_bond_angstrom": 1.753, "share_of_its_oxygens_on_Si": 0.43, "share_of_its_oxygens_on_Hf": 0.14}, "Sn": {"effective_coordination_number": 4.55, "oxygen_bond_angstrom": 2.004, "share_of_its_oxygens_on_Si": 0.3, "share_of_its_oxygens_on_Hf": 0.52}}, "Si_O_Si_bridges": 43, "oxygens_on_one_Si": 10, "O_O_bonds": 0}, "structure_from_the_learned_potentials": {"cell_angstrom": [10.5, 10.5, 29.0], "elements": "Si Si O O O Si O Si Si O O Si O O Si O O O O O O Si O O Si Si Si Si O O O Si O O O O Si O Si O O O O O Si O O O Si O O Si O Si O O Si O O O Si O Si O O O O O Si O Si O O O O Hf O Hf O Hf O O Hf O Hf Hf O O Hf O O O Hf O Hf O Hf O O O Hf O Hf O Hf Hf O Hf O O O O O O O O O O O O Hf O O O O Hf Hf O O Hf O O O Hf Hf Hf O Hf O O Hf O O O Sn Sn O O Ge Sn O O O Sn O O O Sn O O Ge O Sn O O O O O", "tags": "011011000100011110110110101111011001110111111100100100111010000011000100212111112222122221121212211111221112212111212121221212121222212221112211111111111111111111111111", "positions_angstrom": [[5.265, 9.789, 6.089], [7.609, 5.726, 9.161], [1.171, 6.155, 13.098], [4.364, 3.748, 6.494], [8.776, 5.368, 10.257], [9.832, 3.293, 12.746], [2.082, 4.79, 7.145], [4.171, 7.804, 8.103], [0.012, 1.104, 6.816], [3.938, 10.009, 11.632], [4.382, 6.175, 7.822], [0.307, 8.926, 5.825], [2.952, 1.602, 7.299], [1.503, 0.99, 15.552], [8.937, 8.947, 11.116], [6.449, 1.451, 12.56], [6.527, 6.03, 12.883], [5.263, 8.869, 7.467], [3.342, 2.215, 11.697], [0.836, 9.148, 14.636], [6.665, 4.502, 8.615], [4.007, 8.465, 11.204], [1.831, 2.949, 9.012], [0.81, 10.486, 5.928], [1.88, 10.359, 14.428], [8.231, 9.89, 6.062], [2.052, 6.107, 11.748], [6.626, 7.052, 11.626], [3.115, 4.888, 11.841], [1.899, 0.387, 12.864], [0.596, 0.721, 8.314], [5.914, 2.328, 13.852], [8.961, 4.544, 13.354], [3.448, 6.298, 5.453], [4.139, 8.991, 5.163], [8.004, 7.836, 11.806], [2.852, 0.697, 11.571], [7.272, 2.276, 10.184], [2.056, 1.378, 8.632], [2.778, 7.559, 11.722], [9.307, 8.408, 9.626], [10.23, 8.869, 12.097], [6.554, 6.561, 10.083], [4.881, 3.474, 13.302], [10.334, 4.892, 10.2], [0.242, 2.765, 13.959], [1.498, 8.148, 5.034], [10.365, 4.466, 8.621], [7.686, 1.388, 11.503], [6.758, 9.815, 5.403], [2.825, 8.132, 7.244], [6.134, 3.234, 9.521], [8.307, 6.558, 7.914], [2.994, 7.885, 5.637], [4.032, 8.202, 9.619], [2.437, 0.582, 9.983], [4.112, 3.616, 11.884], [8.932, 0.849, 6.453], [1.034, 5.974, 10.463], [9.318, 9.075, 5.135], [3.603, 5.219, 6.714], [0.397, 2.699, 6.706], [4.455, 2.186, 7.101], [5.073, 0.924, 6.264], [5.177, 3.82, 10.68], [0.075, 3.818, 11.392], [5.297, 2.321, 8.5], [10.45, 8.149, 7.243], [1.056, 3.74, 7.814], [5.388, 8.032, 11.858], [9.045, 8.014, 8.072], [8.076, 9.159, 7.495], [2.122, 5.687, 23.907], [7.432, 9.913, 18.529], [9.117, 5.687, 23.903], [9.084, 8.589, 18.62], [2.205, 7.054, 19.827], [4.022, 5.969, 19.896], [4.084, 1.755, 17.784], [7.337, 0.872, 19.839], [9.11, 2.877, 23.963], [2.116, 0.436, 23.913], [0.368, 1.728, 23.541], [0.372, 0.475, 21.957], [8.992, 3.376, 18.464], [9.124, 9.566, 22.443], [9.122, 0.438, 23.914], [0.368, 3.201, 22.154], [3.869, 6.976, 23.539], [7.348, 7.407, 18.353], [5.635, 7.184, 20.235], [5.619, 8.126, 23.966], [7.363, 6.009, 19.86], [5.615, 0.436, 23.899], [2.035, 8.492, 18.424], [7.377, 0.469, 21.956], [2.12, 4.314, 22.435], [9.157, 4.558, 20.25], [1.821, 4.488, 20.256], [9.226, 3.687, 16.216], [5.668, 3.429, 18.361], [5.514, 9.849, 20.236], [9.115, 4.312, 22.437], [7.355, 5.723, 21.957], [0.295, 5.972, 19.904], [3.857, 0.667, 19.745], [0.461, 9.778, 18.352], [5.612, 4.316, 22.439], [2.122, 2.879, 23.964], [9.121, 7.115, 20.154], [2.119, 8.129, 23.965], [7.339, 2.162, 18.174], [2.155, 9.819, 20.276], [7.176, 8.391, 14.367], [7.374, 8.447, 22.154], [9.188, 1.886, 19.898], [5.614, 5.684, 23.917], [9.225, 9.87, 20.322], [3.857, 0.467, 21.952], [5.192, 4.28, 16.634], [5.62, 9.558, 22.436], [5.612, 2.877, 23.964], [3.752, 4.348, 18.697], [3.87, 8.443, 22.146], [9.977, 6.514, 15.141], [3.864, 1.727, 23.533], [1.962, 3.47, 18.466], [3.866, 3.191, 22.138], [5.686, 4.611, 20.245], [7.368, 6.976, 23.541], [0.372, 8.447, 22.144], [0.374, 5.724, 21.952], [7.362, 3.197, 22.144], [0.372, 0.654, 19.804], [0.372, 6.98, 23.535], [2.121, 9.565, 22.437], [3.874, 5.72, 21.955], [5.736, 8.578, 18.615], [5.508, 1.879, 19.941], [0.224, 7.249, 18.193], [7.365, 1.73, 23.535], [9.124, 8.127, 23.966], [2.115, 1.838, 19.69], [7.104, 3.057, 14.628], [3.946, 5.801, 16.466], [0.709, 6.046, 16.557], [9.048, 8.724, 16.661], [8.157, 10.382, 11.07], [6.405, 6.813, 14.476], [0.077, 7.684, 13.641], [4.442, 6.958, 18.093], [0.234, 2.186, 17.781], [3.312, 9.846, 15.001], [7.649, 9.694, 15.786], [2.2, 4.629, 16.544], [5.273, 1.315, 14.902], [0.245, 4.742, 18.207], [10.255, 1.897, 15.699], [7.37, 5.777, 15.518], [8.944, 2.054, 12.227], [8.173, 4.373, 14.916], [7.402, 4.664, 18.348], [4.306, 0.382, 16.318], [2.326, 7.26, 16.708], [4.749, 6.845, 15.004], [8.646, 0.81, 15.338], [5.823, 9.581, 16.644], [3.744, 9.687, 18.183]]}, "structure_after_r2SCAN": {"cell_angstrom": [10.5, 10.5, 29.0], "elements": "Si Si O O O Si O Si Si O O Si O O Si O O O O O O Si O O Si Si Si Si O O O Si O O O O Si O Si O O O O O Si O O O Si O O Si O Si O O Si O O O Si O Si O O O O O Si O Si O O O O Hf O Hf O Hf O O Hf O Hf Hf O O Hf O O O Hf O Hf O Hf O O O Hf O Hf O Hf Hf O Hf O O O O O O O O O O O O Hf O O O O Hf Hf O O Hf O O O Hf Hf Hf O Hf O O Hf O O O Sn Sn O O Ge Sn O O O Sn O O O Sn O O Ge O Sn O O O O O", "tags": "011011000100011110110110101111011001110111111100100100111010000011000100212111112222122221121212211111221112212111212121221212121222212221112211111111111111111111111111", "positions_angstrom": [[5.265, 9.789, 6.089], [7.62, 5.726, 9.147], [1.188, 6.169, 13.08], [4.364, 3.748, 6.494], [8.798, 5.405, 10.246], [9.847, 3.423, 12.678], [2.082, 4.79, 7.145], [4.171, 7.804, 8.103], [0.012, 1.104, 6.816], [3.799, 9.993, 11.704], [4.382, 6.175, 7.822], [0.307, 8.926, 5.825], [2.952, 1.602, 7.299], [1.314, 1.012, 15.442], [8.984, 8.992, 11.059], [6.533, 1.436, 12.486], [6.439, 6.137, 12.78], [5.263, 8.869, 7.467], [3.288, 2.205, 11.529], [1.015, 9.112, 14.494], [6.665, 4.502, 8.615], [4.016, 8.493, 11.189], [1.825, 2.944, 9.016], [0.81, 10.486, 5.928], [1.791, 10.502, 14.257], [8.231, 9.89, 6.062], [2.108, 6.071, 11.751], [6.662, 7.158, 11.545], [3.136, 4.829, 11.876], [1.68, 0.533, 12.706], [0.596, 0.721, 8.314], [6.031, 2.299, 13.781], [8.97, 4.712, 13.196], [3.448, 6.298, 5.453], [4.139, 8.991, 5.163], [8.083, 7.868, 11.788], [2.76, 0.7, 11.497], [7.339, 2.297, 10.117], [2.056, 1.378, 8.632], [2.907, 7.477, 11.763], [9.339, 8.405, 9.603], [10.31, 8.95, 11.988], [6.584, 6.621, 10.024], [4.75, 3.202, 13.333], [10.364, 4.948, 10.172], [0.264, 2.978, 13.914], [1.498, 8.148, 5.034], [10.365, 4.466, 8.621], [7.775, 1.436, 11.434], [6.758, 9.815, 5.403], [2.825, 8.132, 7.244], [6.149, 3.228, 9.515], [8.307, 6.558, 7.914], [2.994, 7.885, 5.637], [3.972, 8.232, 9.606], [2.448, 0.504, 9.912], [4.103, 3.534, 11.876], [8.932, 0.849, 6.453], [1.093, 6.003, 10.447], [9.318, 9.075, 5.135], [3.603, 5.219, 6.714], [0.397, 2.699, 6.706], [4.455, 2.186, 7.101], [5.073, 0.924, 6.264], [5.244, 3.772, 10.744], [0.133, 3.862, 11.334], [5.297, 2.321, 8.5], [10.45, 8.149, 7.243], [1.056, 3.74, 7.814], [5.497, 8.236, 11.707], [9.045, 8.014, 8.072], [8.076, 9.159, 7.495], [1.945, 5.934, 23.677], [7.21, 10.163, 18.319], [8.94, 5.934, 23.673], [8.886, 8.863, 18.332], [2.039, 7.286, 19.572], [3.86, 6.175, 19.669], [4.073, 1.91, 17.547], [7.193, 1.112, 19.626], [8.933, 3.124, 23.733], [1.939, 0.683, 23.683], [0.191, 1.975, 23.311], [0.195, 0.722, 21.727], [8.826, 3.628, 18.246], [8.947, 9.813, 22.213], [8.945, 0.685, 23.684], [0.19, 3.448, 21.924], [3.692, 7.224, 23.309], [7.196, 7.631, 18.142], [5.461, 7.403, 20.043], [5.442, 8.374, 23.736], [7.207, 6.247, 19.641], [5.438, 0.683, 23.669], [1.834, 8.756, 18.212], [7.2, 0.716, 21.726], [1.943, 4.561, 22.205], [8.986, 4.821, 20.026], [1.659, 4.74, 20.043], [9.118, 3.905, 16.053], [5.526, 3.642, 18.137], [5.319, 10.069, 20.025], [8.938, 4.559, 22.207], [7.178, 5.97, 21.727], [0.117, 6.253, 19.688], [3.722, 0.891, 19.526], [0.27, 10.038, 18.119], [5.435, 4.563, 22.209], [1.945, 3.126, 23.734], [8.96, 7.384, 19.923], [1.942, 8.376, 23.735], [7.202, 2.391, 17.961], [1.975, 10.044, 20.037], [6.957, 8.612, 14.152], [7.197, 8.694, 21.924], [9.041, 2.151, 19.688], [5.438, 5.932, 23.687], [9.035, 10.138, 20.074], [3.68, 0.714, 21.722], [5.034, 4.444, 16.399], [5.443, 9.805, 22.206], [5.435, 3.124, 23.734], [3.6, 4.524, 18.488], [3.693, 8.69, 21.916], [9.838, 6.698, 14.99], [3.687, 1.974, 23.303], [1.795, 3.721, 18.284], [3.689, 3.438, 21.908], [5.523, 4.844, 20.018], [7.192, 7.223, 23.311], [0.195, 8.694, 21.914], [0.197, 5.971, 21.722], [7.185, 3.444, 21.914], [0.205, 0.907, 19.574], [0.195, 7.227, 23.305], [1.944, 9.812, 22.207], [3.696, 5.967, 21.725], [5.577, 8.763, 18.418], [5.356, 2.115, 19.745], [0.04, 7.512, 17.934], [7.188, 1.977, 23.305], [8.947, 8.374, 23.736], [1.986, 2.06, 19.441], [7.074, 3.305, 14.405], [3.803, 5.975, 16.256], [0.597, 6.244, 16.382], [8.779, 9.071, 16.399], [8.243, 10.436, 11.007], [6.275, 7.014, 14.331], [0.101, 7.746, 13.492], [4.363, 7.084, 17.871], [0.092, 2.4, 17.602], [3.357, 10.282, 14.626], [7.372, 10.032, 15.469], [2.053, 4.81, 16.344], [5.774, 1.17, 14.955], [0.093, 4.998, 18.009], [10.152, 2.068, 15.563], [7.278, 5.999, 15.362], [8.986, 2.149, 12.189], [8.121, 4.628, 14.732], [7.238, 4.898, 18.126], [4.272, 0.504, 16.152], [2.211, 7.441, 16.537], [4.592, 6.981, 14.772], [8.594, 1.012, 15.039], [5.636, 9.565, 16.451], [3.563, 9.89, 17.95]]}, "run_times": ["melt and quench of 2 cells with the learned potential PET-MAD, 64 runs (168 atoms): 3,478 to 8,667 s each on 4 vCPUs (AMD EPYC).", "r²SCAN relaxation, 128 runs (168 atoms): 98 to 833 s each on 16 vCPUs (AMD EPYC, Intel Xeon).", "HSE06 single point, 4 runs (168 atoms): 520 to 907 s each on 16 vCPUs (AMD EPYC, Intel Xeon)."]}